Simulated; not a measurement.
{"formula": "SrMgP3O2N5", "space_group": "P2_1/c", "property": "point defect", "of": {"defect": "S on N's site", "site": ["N", "4e", 0.0142, 0.6997, 0.7992]}, "method": {"name": "r²SCAN supercell at one k-point, searched from several starting structures in PBEsol, corrected for its size, and set against HSE06's band edges", "program": "VASP 6.6.1, with our DFT code for the band edges and the permittivity, and pydefect 0.10.1 for the correction"}, "notes": ["The remaining notes are on the crystal's structure and ground state.", "The gap in r²SCAN is typically 20 to 30% too narrow, by our tests."], "caution": "Some of these results are doubtful; see the notes after them.", "values": {"host_band_gap_eV": 5.62, "stable_charges": [1, -1], "transition_levels": [{"charges": "+1/-1", "above_valence_band_eV": 3.86, "below_conduction_band_eV": 1.75}], "formation_energy_with_fermi_level_at_valence_band_top_eV": {"+1": 0.13, "0": 4.17, "-1": 7.86}, "formation_energy_with_fermi_level_in_mid_gap_eV": 2.94, "growth_for_these_energies": {"favours_the_defect": "most", "chemical_potentials_from_elements_at_0_K_eV": {"S": -1.48, "N": -1.03}, "in_equilibrium_with": ["N₂ gas at 1000 K and 1 bar", "elemental P", "solid SrS from the Materials Project", "solid Mg₄P₆N₁₂S from the Materials Project", "solid Sr₁₀(PO₄)₆S from the Materials Project"]}, "capture_of_a_carrier": {"charge_before": -1, "captures": "hole", "zero_phonon_line_eV": 3.69, "relaxation_energy_eV": 2.01, "mean_phonon_energy_meV": 59, "huang_rhys_factor": null, "classical_barrier_to_nonradiative_capture_eV": 0.35, "emission_peak_if_radiative_eV": 1.68, "emission_width_at_300_K_eV": 0.9}}, "structure": {"cell": {"a": 6.942, "b": 6.622, "c": 13.954, "beta": 118.42}, "sites": [["Sr", "4e", 0.0188, 0.2457, 0.3935], ["Mg", "4e", 0.4797, 0.0065, 0.115], ["P", "4e", 0.2242, 0.2406, 0.7102], ["P", "4e", 0.2408, 0.7245, 0.9116], ["P", "4e", 0.4366, 0.5172, 0.1195], ["O", "4e", 0.2125, 0.0917, 0.1298], ["O", "4e", 0.2788, 0.55, 0.4502], ["N", "4e", 0.0142, 0.6997, 0.7992], ["N", "4e", 0.2295, 0.5822, 0.0029], ["N", "4e", 0.3243, 0.0239, 0.6971], ["N", "4e", 0.3911, 0.2046, 0.3381], ["N", "4e", 0.4478, 0.6889, 0.8898]], "relaxed_in": "r²SCAN", "starting_structure": "a calculated one from the Materials Project"}, "ground_state": {"method": "r²SCAN", "program": "our DFT code", "energy_above_hull_meV_per_atom": 0, "magnetic_order": "none"}, "notes_on_the_results": {"notes": ["Charges from +1 to −1 were calculated, in a supercell of 96 atoms whose images lie 9.6 Å apart. There, at one mean-value k-point, away from Γ, VASP relaxed 14 defect structures with PBEsol, and then, with r²SCAN, the best at each charge that the defect held. A relaxation stops, often at its first step in the second functional, once it is predicted to gain under 4 meV more in the first or 8 meV in the second, and that gain is counted. One that runs out of steps may have up to 50 meV left. The size correction (after Kumagai and Oba) uses a static permittivity of 9.3 to 10.6 by axis. Of three sites it is on the one that is lowest at a charge of +1, by 0.27 and 0.97 eV in PBEsol. Its other charges were started only there, and on another site its levels may differ. Of the five sites that N has, only three were calculated.", "Aligned by the mean electrostatic potential, HSE06's valence-band top lies 0.65 eV below r²SCAN's, and its conduction-band bottom 0.20 eV above r²SCAN's, whose gap is 4.77 eV with the supercell's settings. Unless it is said below, a deep level stays put while those edges move, so its depth changes by that edge's shift.", "The level (+1/−1) takes more than one electron at once (negative U), and there the charge 0 lies 0.18 eV higher.", "At a charge of +1, it has 2 P at 2.06 to 2.09 Å and 1 Sr at 2.80 Å, where N had 2 P at 1.62 Å and 1 Sr at 2.61 Å, and lies 0.4 Å off the site. At a charge of −1, it has 1 P at 1.94 Å and 1 Sr at 2.78 Å, where N had 2 P at 1.62 Å and 1 Sr at 2.61 Å (of which 1 P is now 3.12 Å away), and lies 0.4 Å off the site, and one P atom has moved 1.3 Å away from the defect's site.", "At a charge of −1 the defect can capture a hole from the valence-band top, which frees 3.69 eV. The atoms then move, by 8.6 amu^½ Å in mass-weighted distance, and give 2.01 eV to phonons, so the emission peaks at 1.68 eV. Of that relaxation, 0.29 eV is the correction for the cell's size, mostly for the ions' polarisation beyond it. The motion and its forces are only those within the cell. By the forces that set off that motion, the phonons' mean energy is 59 meV, and so the Huang–Rhys factor is 34. That makes the band 0.81 eV wide at half its height in the cold, and 0.90 eV at 300 K. The two states' parabolas cross 0.35 eV up, which is the classical barrier to capture without light. Any error in HSE06's gap passes into these energies. This capture is at the level (0/−1), 3.69 eV above the valence-band top and 1.93 eV below the conduction-band bottom. That isn't among the levels above, since the state at a charge of 0 misses being stable by 0.18 eV where it comes nearest. In that state, with one unpaired electron and 66% of the atoms' spin on one P and one S, it has 2 P at 2.02 to 2.38 Å and 1 Sr at 2.70 Å, where N had 2 P at 1.62 Å and 1 Sr at 2.61 Å, and lies 0.8 Å off the site. Stiff modes rule the phonons' mean energy, and far softer ones the atoms' motion, so that Huang–Rhys factor can't be trusted. The hole is taken from its band's edge, though by this method it first traps itself in this crystal, by 0.43 eV, which would lower the zero-phonon line by as much. In our tests in GaN, this method's emission peaks were 0.15 to 0.9 eV too low.", "N₂ and O₂ are taken as no richer than at 1000 K and 1 bar, and all else is at 0 K. The supercell's shape and volume were held, and the strain around this S reaches its images, so the formation energies may be too high or too low.", "Only the nearest neighbours are listed, so longer bonds may be left out. HSE06 often makes so wide a gap too narrow, by a few tenths of an eV or, in the widest, by over 2 eV, so levels may lie further from one edge or both than is given, and one just inside the true gap may be missed. The edges' error also passes into the formation energies of charged states, and of those with a shallow or localised carrier."], "on_the_method": {"known_error": "Twenty donors' levels were 0.15 eV from measured ones on average, but the seven deeper than 0.1 eV were 0.4 off and the worst 1.4; formation energies were 0.5 eV off for Schottky and Frenkel pairs, nearly all in halides, and a like calculation of neutral oxygen vacancies was 0.8 eV off."}}, "run_times": {"this_property": ["Our DFT code, r²SCAN single point (48 atoms, 18 k-points): 12 s on 16 vCPUs (Intel Xeon).", "Our DFT code, HSE06 single point with band energies (48 atoms, 8 k-points, bands at 1 k-point): 92 s on 16 vCPUs (AMD EPYC).", "Our DFT code, r²SCAN single point with band energies (48 atoms, 36 k-points, bands at 4 k-points): 18 s on 16 vCPUs (Intel Xeon).", "Our DFT code, r²SCAN DFPT Γ-point phonons, permittivity and Born charges with their ground state (48 atoms, 18 k-points, further k-points of its own for the field's response): 2.3 min on 16 vCPUs (AMD EPYC).", "pydefect, finite-size charge corrections, 14 runs: 2 s each on 4 vCPUs (AMD EPYC), summing to 28 s.", "Its runs, timed or not, include those on the perfect crystal, and any on an element, but not those behind its hull of competing phases."]}}